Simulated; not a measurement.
{"formula": "LiPbVCl6", "space_group": "P312", "property": "relaxed structure and formation energy", "method": {"name": "r²SCAN+U (U = 1 eV on V)", "program": "dft", "known_error": "On oxides and halides with a U in our tests, it missed measured formation enthalpies by 0.03 eV per atom and volumes by 1% on average. Its competing phases and elements may have used any of our builds. Put on one zero, their energies agreed within 0.13 meV per atom in nine of ten, but about one magnetic run in fifty ended in another state."}, "notes": ["A learned potential took the relaxation's first steps, and DFT finished it. No distortion of lower symmetry was looked for, except any that an order of spins or orbitals brings, so the crystal may be unstable against one.", "The values with spin–orbit coupling rest on a further run, with no atom moved and the spins started along c. All the others leave it out. In our tests on four compounds of Pb, formation energies lay 0.12 eV per atom below measured enthalpies on average without the coupling, and 0.03 below with it.", "The hull is built from a list of measured and predicted phases of these elements, in the same method. Most of those were relaxed by a learned potential and then loosely by DFT, which in a few left the potential's cell as it was.", "The energies of the metals with a U, and of O₂, F₂ and Cl₂, each have a shift that is fitted to measured formation enthalpies.", "The formation energy is relative to bcc Li, fcc Pb, V's fitted energy and Cl₂'s fitted energy.", "Our list of phases has no other structure of this formula, so none was compared.", "Its gap is called direct or indirect in the zone of the magnetic cell, which is twice as large as the crystal's primitive cell and folds its bands.", "In our tests on five chlorides and bromides, the gap in r²SCAN with a U was up to 1.5 eV too narrow.", "r²SCAN+U can choose the wrong magnetic order, or give one to a crystal that really has none."], "caution": "Some of these results are doubtful; see the notes after them.", "values": {"formation_energy_eV_per_atom": -1.558, "energy_above_hull_meV_per_atom": 25, "band_gap_eV": 1.52, "gap_is_direct": false, "least_direct_gap_eV": 1.58, "density_g_per_cm3": 3.59, "volume_Å3_per_atom": 24.57, "magnetic_order": "antiferromagnetic", "kind_of_order_is_decided_in_this_method": true, "net_moment_μB_per_formula_unit": 0.0, "formation_energy_with_spin_orbit_eV_per_atom": -1.522, "band_gap_with_spin_orbit_eV": 1.5, "dimensions_of_bonding": 3, "is_polar": false, "nearest_neighbours_Å": {"V–Cl": 2.4, "Li–Cl": 2.54, "Pb–Cl": 2.9}, "neighbours": {"Li": "6 Cl at 2.54 Å [LiCl₆ octahedron, angles 79 to 94°]", "Pb": "6 Cl at 2.90 Å [PbCl₆ octahedron]", "V": "6 Cl at 2.40 Å [VCl₆ octahedron, angles 85 to 94°]", "Cl": "1 V at 2.40 Å, 1 Li at 2.54 Å and 1 Pb at 2.90 Å"}, "shortest_distances_of_other_pairs_Å": {"Li–V": 3.72}, "lowest_mixture_of_other_formulas": [{"formula": "VCl3", "space_group": "P-1", "share_of_atoms": 0.356, "formation_energy_eV_per_atom": -1.493, "structure_is_from": "the Materials Project"}, {"formula": "PbCl2", "space_group": "Pnma", "share_of_atoms": 0.333, "formation_energy_eV_per_atom": -1.383, "structure_is_from": "the Materials Project"}, {"formula": "Li5VCl8", "space_group": "Cmmm", "share_of_atoms": 0.311, "formation_energy_eV_per_atom": -1.901, "structure_is_by_analogy": true}], "energy_above_that_mixture_meV_per_atom": 25}, "structure": {"cell": {"a": 6.449, "c": 6.14}, "sites": [["Li", "1a", 0, 0, 0], ["Pb", "1d", "1/3", "2/3", 0.5], ["V", "1e", "2/3", "1/3", 0], ["Cl", "6l", 0.3501, 0.0394, 0.7773]], "relaxed_in": "r²SCAN+U (U = 1 eV on V)", "before_relaxation": {"source": "a calculated one from the Alexandria database", "space_group": "P312", "cell": {"a": 6.471, "c": 6.178}, "sites": [["Li", "1a", 0, 0, 0], ["Pb", "1d", "1/3", "2/3", 0.5], ["V", "1e", "2/3", "1/3", 0], ["Cl", "6l", 0.3519, 0.0425, 0.7776]]}}, "notes_on_the_results": {"notes": ["The lowest orders that were compared lie within 1 meV per magnetic atom of each other, so in this method the crystal would order only below about 10 K, if at all, unless other pairs of spins couple more strongly.", "Through its 6 Cl, Li shares edges with 3 V, and corners with 6 Pb. Through its 6 Cl, Pb shares corners with 6 Li and 6 V. Through its 6 Cl, V shares edges with 3 Li, and corners with 6 Pb.", "Occupations of the d shells' natural orbitals, out of 1 for each spin, with U = 1 eV on V: V, majority 0.99 × 2, 0.28 × 2, 0.13 and minority 0.23 × 2, 0.09, 0.07 × 2.", "The electrons with a U may settle in several states, and this is the lowest that a search found in this cell."]}, "run_times": {"relaxation_and_ground_state": ["The learned potential PET-OMat, first guess at the structure, which DFT may not use (9 atoms): 5 s on 4 vCPUs (AMD EPYC).", "r²SCAN+U single point, 11 runs: from 10 s (9 atoms, 36 k-points, light settings) to 44 s (9 atoms, 6×6×6 k-mesh, spin-polarised) on 4 vCPUs (Intel Xeon), summing to 4.2 min.", "r²SCAN+U single point (18 atoms, 108 k-points, spin-polarised): 7 s on 16 vCPUs (AMD EPYC).", "r²SCAN+U search for the lowest filling of the orbitals, 2 runs (12 k-points, spin-polarised, light settings): 28 s (9 atoms) and 30 s (18 atoms) on 4 vCPUs (Intel Xeon).", "r²SCAN+U relaxation (9 atoms, 4×4×4 k-mesh, spin-polarised, 5 steps): 26 s on 4 vCPUs (Intel Xeon).", "r²SCAN+U single point with band energies, 2 runs (18 atoms, 108 k-points, spin-polarised): 11 s (bands at 31 k-points) and 40 s (bands at 11 k-points) on 16 vCPUs.", "r²SCAN+U single point with band energies (18 atoms, 18 k-points, bands at 10 k-points, spin-polarised): 38 s on 4 vCPUs (Intel Xeon).", "r²SCAN+U+SOC single point with band energies (18 atoms, 18 k-points, bands at 10 k-points): 12 s on 16 vCPUs (AMD EPYC).", "Together these used 44 vCPU-minutes."]}}